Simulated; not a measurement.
{"formula": "LaY7O12", "space_group": "I2_12_12_1", "property": "vacancy", "of": {"defect": "La vacancy", "charge": 0}, "method": {"name": "r²SCAN supercell, relaxed in a fixed cell", "program": "dft", "known_error": "In 25 pure metals the vacancy's energy was 0.3 eV from the measured one on average and up to 1.1 eV off, and five vacancies other than O's in compounds with a gap were 0.2 to 1.1 eV too low; no alloy or metallic compound was checked, and of magnetic compounds only two oxides, whose O vacancies were 0.3 and 0.9 eV too high."}, "notes": ["It is in a supercell of 80 atoms that repeats every 10.7 Å.", "In the compound the chemical potential of La is at most its element's, and wherever it is lower, the vacancy costs less by as much.", "Only the neutral defect was calculated, though in a crystal with a gap a charged one may cost less.", "The remaining notes are on the crystal's structure and ground state.", "The gap in r²SCAN is typically 20 to 30% too narrow, by our tests."], "caution": "Some of these results are doubtful; see the notes after them.", "structure": {"cell": {"a": 10.697, "b": 10.707, "c": 10.721}, "sites": [["La", "4c", 0, 0.25, 0.2214], ["Y", "4a", 0.2852, 0, 0.25], ["Y", "4a", 0.7786, 0, 0.25], ["Y", "4b", 0.25, 0.214, 0], ["Y", "4b", 0.25, 0.7178, 0], ["Y", "4c", 0, 0.25, 0.7172], ["Y", "8d", 0.0025, 0.4989, 0.9955], ["O", "8d", 0.0977, 0.141, 0.869], ["O", "8d", 0.104, 0.3658, 0.3765], ["O", "8d", 0.1289, 0.4001, 0.6432], ["O", "8d", 0.1335, 0.0897, 0.134], ["O", "8d", 0.1394, 0.1305, 0.5988], ["O", "8d", 0.146, 0.3711, 0.0971]], "relaxed_in": "r²SCAN", "starting_structure": "a guess, made by putting other elements into another crystal's structure, and relaxing or resizing it with learned potentials"}, "values": {"formation_energy_with_its_atom_put_in_its_element_eV": 13.14, "the_same_with_no_atom_moved_eV": 14.68, "element_as": "double hcp La (space group P6_3/mmc)", "change_of_net_moment_muB": 1.0}, "ground_state": {"method": "r²SCAN", "program": "dft", "energy_above_hull_meV_per_atom": 13, "magnetic_order": "none"}, "notes_on_the_results": {"notes": ["Those differ slightly, which adds to the error of any difference between the runs, and can by itself fail a check.", "Relaxing moves the nearest atoms: 6 O by between 0.33 Å inwards and 0.29 Å outwards. That counts only the distance from the site, and the whole move is up to 1.03 Å. The distances that shorten by 0.4 Å or more, to under 3.6 Å, are 1 O–O from 3.33 to 1.33 Å, 4 O–Y from 4.31 to 3.46 Å, 2 O–Y from 4.01 to 3.45 Å and 4 O–O from 3.51 to 3.06 Å.", "The crystal's gap in r²SCAN is 4.31 eV, and the vacancy leaves 1.0 empty states in it, about 1.1 eV above the valence band. Its filled levels lie up to about 0.3 eV above the valence band.", "Many real oxides, nitrides and halides trap a hole on one or two anions beside a cation's vacancy, and a functional without exact exchange tends to spread it. So such a vacancy's empty levels may lie much deeper in the gap, and nothing here shows that it is a shallow acceptor.", "A learned potential (PET-OMat) gave DFT its first guess. It also pushed the atoms around this vacancy to look for other minima, and the lowest that it reached in that way led DFT to the form that counts. Such a search can miss a still lower one. Seven further starting structures for DFT had a new bond between two of the vacancy's anions, or one anion moved into the empty site. Those gave no clearly lower form. Also relaxed: the same site from a starting structure with bonded anions, 0.65 eV higher (its largest move is O's 1.30 Å and its shortest new contact is O–O at 1.34 Å); the same site from its first guess, 0.74 eV higher (its largest move is O's 0.31 Å); the same site from a starting structure with bonded anions, 0.91 eV higher (its largest move is O's 1.52 Å and its shortest new contact is O–O at 1.35 Å); the same site from a starting structure with bonded anions, 0.99 eV higher."]}, "run_times": {"this_property": ["The learned potential PET-OMat, relaxations of a supercell with a vacancy (79 atoms, 1 defect position): 35 s on 16 vCPUs (AMD EPYC).", "r²SCAN relaxation in a fixed cell, 21 runs (4 k-points): from 14 s (79 atoms, 6 steps) to 2.0 min (79 atoms, spin-polarised, 12 steps) on 16 vCPUs, summing to 21 min.", "r²SCAN single point, 23 runs: from 14 s (79 atoms, 4 k-points, spin-polarised) to 1.7 min (79 atoms, 3×3×3 k-mesh, spin-polarised) on 16 vCPUs, summing to 13 min.", "r²SCAN single point (40 atoms, 2×2×2 k-mesh): 9 s on 4 vCPUs (AMD EPYC).", "r²SCAN single point, 2 runs (79 atoms, 4 k-points, spin-polarised): 1.7 to 1.9 min each on 16 vCPUs (Intel Xeon).", "Together these used 10 vCPU-hours.", "Its runs, timed or not, include those on the perfect crystal, but not any shared ones behind its element's energy."]}}